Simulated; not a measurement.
{"formula": "Dy2OS2", "space_group": "P2_1/c", "property": "phonon spectrum", "method": {"name": "harmonic phonons by finite displacements in r²SCAN", "program": "Our DFT code for the forces and phonopy 4.13 for the interpolation, with our own scripts for the force constants and sums", "known_error": "In our tests of r²SCAN on insulators without moments, the highest optical frequency at Γ, without any longitudinal shift, was typically 1.3% from the measured one (91 crystals) and the entropy at 298 K 1.2% (62), with nine in ten within about 6 and 4%, but one soft polar mode was 30% too low."}, "notes": ["The force constants are from frozen waves at 8 distinct wavevectors, on a superlattice that is at least 13 Å across.", "The LO–TO splitting is from Born charges and ε∞ found by perturbation theory in our DFT code with r²SCAN.", "The sums over the modes are given whether or not the crystal survives to each temperature, and leave out anharmonicity and thermal expansion.", "The sums also lack the part of the 4f electrons that are held in the core.", "An instability between the calculated wavevectors could be missed, as could a weak one to a uniform strain.", "The Debye temperature is that of a Debye spectrum with the same mean frequency, and can lie far from the usual one, which rests on the sound waves.", "The dispersion's lines are in the reciprocal axes of the conventional cell, and run from Γ up to the wave that doubles the primitive cell. A point with * is interpolated, which is least sure for the lowest branches, and can make a real mode imaginary. At ζ = 0 the longitudinal modes have their shift for that direction.", "Wavevectors q are in the reciprocal axes of the conventional cell.", "Our tests of these vibrations against measurement had no crystal with a partly filled 4f shell in the core.", "The remaining notes are on the crystal's structure and ground state.", "Dy is calculated as trivalent, with its 4f electrons held in the core, so their moment and levels are left out. Its PAW file is pslibrary's, regenerated with an added f projector that was set by agreement with VASP.", "The gap in r²SCAN is usually too narrow, but the 4f levels that are left out, above all Pr's and Tb's, can really lie inside a wide gap, and make the real one narrower still."], "values": {"has_imaginary_modes": false, "highest_frequency_cm-1": 529, "optical_frequencies_at_gamma_cm-1": [66, 67, 81, 81, 83, 96, 97, 101, 104, 109, 113, 119, 123, 126, 131, 142, 143, 154, 158, 159, 175, 178, 182, 191, 192, 193, 204, 206, 210, 221, 222, 225, 231, 237, 240, 242, 242, 262, 269, 280, 282, 283, 286, 305, 312, 387, 392, 393, 397, 419, 427, 429, 438, 469, 470, 481, 528], "frequencies_at_zone_boundary_cm-1": {"q = (1/2, 0, 0)": [48, 49, 49, 60, 68, 73, 82, 89, 96, 98, 100, 101, 104, 109, 111, 111, 132, 136, 137, 142, 158, 159, 163, 171, 176, 183, 185, 189, 201, 207, 208, 216, 220, 220, 228, 237, 242, 246, 256, 263, 268, 269, 279, 280, 286, 299, 310, 311, 386, 390, 394, 398, 420, 426, 429, 463, 470, 483, 496, 527], "q = (0, 0, 1/2)": [52, 52, 56, 56, 78, 78, 92, 92, 96, 96, 99, 99, 108, 108, 122, 122, 126, 126, 139, 139, 146, 146, 180, 180, 186, 186, 191, 191, 204, 204, 210, 210, 222, 222, 233, 233, 237, 237, 256, 256, 268, 268, 275, 275, 299, 299, 301, 301, 394, 394, 396, 396, 423, 423, 445, 445, 476, 476, 512, 512], "q = (1/2, 0, 1/2)": [57, 57, 62, 62, 77, 77, 83, 83, 99, 99, 101, 101, 115, 115, 121, 121, 130, 130, 134, 134, 143, 143, 167, 167, 189, 189, 192, 192, 202, 202, 212, 212, 226, 226, 230, 230, 248, 248, 259, 259, 263, 263, 271, 271, 290, 290, 310, 310, 394, 394, 398, 398, 416, 416, 449, 449, 474, 474, 513, 513], "q = (0, 1/2, 0)": [60, 60, 61, 61, 81, 81, 83, 83, 93, 93, 104, 104, 107, 107, 119, 119, 125, 125, 140, 140, 145, 145, 163, 163, 181, 181, 194, 194, 199, 199, 214, 214, 218, 218, 228, 228, 246, 246, 265, 265, 267, 267, 283, 283, 289, 289, 315, 315, 391, 391, 403, 403, 421, 421, 448, 448, 470, 470, 517, 517], "q = (1/2, 1/2, 0)": [60, 60, 67, 67, 72, 72, 90, 90, 93, 93, 102, 102, 107, 107, 121, 121, 134, 134, 137, 137, 141, 141, 166, 166, 180, 180, 188, 188, 205, 205, 209, 209, 219, 219, 221, 221, 251, 251, 263, 263, 268, 268, 279, 279, 294, 294, 317, 317, 391, 391, 401, 401, 422, 422, 448, 448, 464, 464, 517, 517], "q = (1/2, 1/2, 1/2)": [62, 62, 70, 70, 73, 73, 89, 89, 96, 96, 97, 97, 113, 113, 116, 116, 133, 133, 135, 135, 160, 160, 164, 164, 182, 182, 185, 185, 204, 204, 211, 211, 223, 223, 232, 232, 251, 251, 259, 259, 261, 261, 281, 281, 297, 297, 301, 301, 390, 390, 394, 394, 425, 425, 434, 434, 491, 491, 511, 511], "q = (0, 1/2, 1/2)": [65, 65, 70, 70, 72, 72, 91, 91, 96, 96, 98, 98, 106, 106, 110, 110, 136, 136, 136, 136, 161, 161, 166, 166, 183, 183, 185, 185, 202, 202, 211, 211, 223, 223, 227, 227, 255, 255, 263, 263, 266, 266, 276, 276, 292, 292, 303, 303, 390, 390, 394, 394, 426, 426, 436, 436, 492, 492, 510, 510]}, "dispersion_cm-1": {"(ζ, 0, 0)": {"ζ = 0": [0, 0, 0, 66, 67, 81, 81, 84, 96, 97, 101, 104, 109, 113, 119, 123, 127, 131, 143, 143, 154, 159, 162, 176, 178, 182, 192, 193, 202, 204, 206, 221, 222, 225, 231, 237, 240, 240, 242, 262, 268, 269, 282, 283, 286, 298, 305, 312, 387, 392, 393, 398, 419, 427, 429, 466, 470, 481, 497, 528], "ζ = 1/4*": [25, 29, 45, 66, 66, 70, 86, 88, 91, 98, 100, 105, 108, 111, 111, 117, 135, 137, 140, 144, 146, 163, 166, 169, 179, 181, 189, 190, 202, 204, 210, 219, 219, 222, 231, 236, 240, 244, 250, 263, 268, 268, 281, 282, 286, 299, 308, 311, 387, 391, 393, 398, 419, 427, 429, 464, 470, 482, 497, 528], "ζ = 1/2": [48, 49, 49, 60, 68, 73, 82, 89, 96, 98, 100, 101, 104, 109, 111, 111, 132, 136, 137, 142, 158, 159, 163, 171, 176, 183, 185, 189, 201, 207, 208, 216, 220, 220, 228, 237, 242, 246, 256, 263, 268, 269, 279, 280, 286, 299, 310, 311, 386, 390, 394, 398, 420, 426, 429, 463, 470, 483, 496, 527]}, "(0, ζ, 0)": {"ζ = 0": [0, 0, 0, 66, 67, 81, 81, 83, 96, 97, 101, 105, 109, 113, 119, 123, 126, 131, 142, 143, 154, 158, 159, 175, 178, 183, 191, 192, 193, 206, 210, 213, 222, 225, 231, 237, 240, 242, 242, 262, 269, 280, 282, 283, 283, 286, 312, 317, 392, 393, 397, 405, 419, 429, 438, 453, 469, 481, 491, 528], "ζ = 1/4*": [33, 34, 56, 69, 77, 81, 82, 83, 88, 96, 97, 98, 107, 114, 121, 121, 130, 133, 137, 140, 148, 157, 165, 167, 178, 184, 186, 194, 195, 206, 213, 216, 220, 220, 228, 229, 240, 250, 251, 263, 269, 277, 280, 282, 283, 291, 313, 317, 391, 392, 398, 410, 413, 429, 438, 460, 466, 471, 504, 525], "ζ = 1/2": [60, 60, 61, 61, 81, 81, 83, 83, 93, 93, 104, 104, 107, 107, 119, 119, 125, 125, 140, 140, 145, 145, 163, 163, 181, 181, 194, 194, 199, 199, 214, 214, 218, 218, 228, 228, 246, 246, 265, 265, 267, 267, 283, 283, 289, 289, 315, 315, 391, 391, 403, 403, 421, 421, 448, 448, 470, 470, 517, 517]}, "(0, 0, ζ)": {"ζ = 0": [0, 0, 0, 66, 67, 81, 81, 83, 96, 97, 101, 104, 109, 113, 119, 123, 127, 131, 143, 148, 154, 159, 174, 178, 179, 182, 192, 193, 193, 204, 206, 214, 221, 222, 225, 236, 237, 240, 242, 262, 269, 278, 282, 283, 286, 291, 305, 312, 387, 392, 393, 419, 425, 427, 429, 456, 470, 481, 486, 528], "ζ = 1/4*": [29, 33, 56, 64, 66, 80, 81, 90, 93, 97, 99, 104, 109, 114, 116, 120, 127, 127, 142, 147, 148, 156, 177, 179, 181, 182, 192, 196, 202, 202, 208, 216, 216, 224, 232, 234, 235, 239, 242, 262, 270, 276, 277, 278, 291, 294, 304, 309, 389, 393, 394, 407, 421, 431, 438, 448, 472, 481, 495, 524], "ζ = 1/2": [52, 52, 56, 56, 78, 78, 92, 92, 96, 96, 99, 99, 108, 108, 122, 122, 126, 126, 139, 139, 146, 146, 180, 180, 186, 186, 191, 191, 204, 204, 210, 210, 222, 222, 233, 233, 237, 237, 256, 256, 268, 268, 275, 275, 299, 299, 301, 301, 394, 394, 396, 396, 423, 423, 445, 445, 476, 476, 512, 512]}}, "density_of_states": {"bin_width_cm-1": 40, "percent_of_modes": [1, 9, 16, 10, 11, 13, 12, 8, 0, 6, 6, 4, 4, 1]}, "mean_frequency_cm-1": 227, "mean_frequency_by_element_cm-1": {"Dy": 122, "O": 422, "S": 236}, "debye_temperature_of_the_mean_frequency_K": 436, "widest_gap_cm-1": 69, "branch_groups": [{"branches": 48, "range_cm-1": [0, 317], "kinetic_energy_percent": {"Dy": 49, "S": 48}}, {"branches": 12, "range_cm-1": [386, 529], "kinetic_energy_percent": {"O": 92}}], "zero_point_energy_meV_per_atom": 42.3, "vibrational_free_energy_meV_per_atom": {"50 K": 42, "100 K": 39, "200 K": 24, "298 K": -1, "600 K": -119, "1000 K": -333}, "vibrational_entropy_J_per_K_mol_atoms": {"50 K": 2.7, "100 K": 8.9, "200 K": 20.2, "298 K": 28.5, "600 K": 44.9, "1000 K": 57.3}, "isochoric_heat_capacity_J_per_K_mol_atoms": {"50 K": 5.6, "100 K": 12.6, "200 K": 19.6, "298 K": 22.1, "600 K": 24.2, "1000 K": 24.7}, "isochoric_specific_heat_at_298_K_J_per_g_K": 0.273, "mean_on_site_force_constant_N_per_m": {"Dy": 175, "O": 174, "S": 113}, "rms_displacement_along_one_axis_at_298_K_Å": {"Dy": 0.075, "O": 0.077, "S": 0.084}, "rms_displacement_along_one_axis_at_0_K_Å": {"Dy": 0.032, "O": 0.053, "S": 0.05}, "rms_displacement_by_axis_at_298_K_Å": {"Dy": {"a": 0.076, "b": 0.074, "c": 0.075}, "O": {"a": 0.077, "b": 0.077, "c": 0.078}, "S": {"a": 0.084, "b": 0.082, "c": 0.084}}}, "structure": {"cell": {"a": 8.256, "b": 6.879, "c": 6.849, "beta": 99.44}, "sites": [["Dy", "4e", 0.0763, 0.1434, 0.3218], ["Dy", "4e", 0.3613, 0.5539, 0.2497], ["O", "4e", 0.1166, 0.0871, 0.6498], ["S", "4e", 0.1801, 0.6344, 0.5754], ["S", "4e", 0.4236, 0.2229, 0.4697]], "relaxed_in": "r²SCAN", "starting_structure": "a measured one from the Crystallography Open Database"}, "ground_state": {"method": "r²SCAN", "program": "our DFT code", "energy_above_hull_meV_per_atom": 9, "magnetic_order_without_4f_moments": "none"}, "notes_on_the_results": {"notes": ["The optical frequencies at Γ are without the shift of the longitudinal modes, which takes none above the highest.", "The zone's boundary is listed only where a wave doubles the cell. The softest mode there has 85% of its kinetic energy on Dy, and moves the atoms mostly along c. Dy moves furthest."]}, "run_times": {"this_property": ["Our DFT code, r²SCAN single point (20 atoms, 48 k-points): 26 s on 4 vCPUs (AMD EPYC).", "Our DFT code, r²SCAN single point, 138 runs: from 10 s (20 atoms, 48 k-points) to 40 s (40 atoms, 24 k-points) on 16 vCPUs (AMD EPYC), summing to 60 min.", "Our DFT code, r²SCAN DFPT permittivity and Born charges with their ground state (20 atoms, 30 k-points, 288-point k-mesh for the field's response in a reduced basis): 7.2 min on 16 vCPUs (AMD EPYC).", "phonopy, phonon spectrum and thermal properties from given force constants (20 atoms): 5 s on 4 vCPUs (AMD EPYC).", "phonopy, phonon density of states from given force constants (20 atoms): 2 s on 4 vCPUs (AMD EPYC).", "phonopy, phonon dispersion from given force constants (20 atoms): 2 s on 4 vCPUs (AMD EPYC).", "Together these used 18 vCPU-hours."]}}